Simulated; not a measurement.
{"material": "amorphous SnO₂", "defect": "Al in place of Sn", "method": "These results are calculated by density functional theory, in the hybrid HSE06 unless a key names another functional. The film is modelled by 6 periodic cells, with no surface, which were chosen from 8 for a low energy and a wide gap. First the learned potential PET-MAD-S 1.6 quenched them from the melt at about 60 K/ps, with springs to keep hot anions from pairing. r²SCAN then aged each by keeping whichever of over 100 local disturbances lowered it, and r²SCAN+rVV10 relaxed it to zero stress. Plain r²SCAN then relaxed its atoms once more. Each site is a random Sn atom of a cell. The film only relaxes about the defect, and isn't melted or annealed with it, so an impurity that was there during growth may be bonded otherwise. Our plane-wave PAW DFT code relaxed each charge at fixed volume and spin, first in r²SCAN (500 eV) from distorted starts and from the neighbouring charges' structures, and then in HSE06 (450 eV) from the best of those, at the k-point (¼, ¼, ¼), with Γ too for the band edges. Spin–orbit coupling and zero-point motion are left out. Charged cells have Kumagai and Oba's correction, and vertical levels that of Gake et al., both in our own code, with the film's dielectric constants from perturbation theory in r²SCAN, at Γ in one to three of its cells.", "known_error": "In our tests, mostly on vacancies, H and main-group guests in oxides and nitrides, a site's thermodynamic level in HSE06 moved by 0.05 eV in VASP at the same structures (root mean square), by 0.2 in a cell four times as large, and by 0.2 with 60% more starts, which moved a mean of six sites by 0.1. Most hardly moved, and a few by 1 eV or more. Those starts moved HSE06's vertical levels by 0.4 eV, and formation energies in both HSE06 and r²SCAN by 0.2, apart from two sites in Si₃N₄. Where we compared them, HSE06's gaps of such cells lay from about 1.5 eV under measured ones (SiO₂ and AlN) to about 1 over (Nb₂O₅), so whether a level near an edge is in a real film's gap isn't settled.", "check_against_measurements": "In HSE06, eleven vertical levels in amorphous oxides were 0.9 eV from measured absorption, photoemission and detrapping energies (root mean square), which misses our bar of 0.6, though an absorption also has the attraction that these leave out. The error in a change was 1.2 eV, against 2.1 for predicting none. HSE06's thermodynamic levels in two silicate glasses failed against redox potentials in melts: under 80% of pairs were in order, and changes were worse than predicting none. A melt compensates each charge and these cells don't, and the errors follow the defect's charge, by about 1 eV for each unit.", "definitions": "A level is the Fermi level at which two relaxed charges are equal in energy, whatever barrier lies between them. A vertical level keeps the atoms of its first charge, and has no attraction between electron and hole. Each method's edges are its own highest filled and lowest empty levels of the same cell with nothing added. They can be tail states, and they and the film's own traps can lie on the miscoordinated atoms that a fast quench leaves. U is the level at which a charge gains an electron less that at which it loses one. It is given only at sites where every carrier is on or beside the defect, and the spin on the Al changes in both steps with no bond between anions made or broken, so its mean needn't be the difference of the mean levels. A carrier counts as spread if under about half of it lies in a sphere of 15 atoms' volume. So small a cell can't hold a shallow, hydrogen-like state. A state with no unpaired electron is spin-restricted. Each method has its own state of each charge, which is the lowest that it found, except that one with a spread carrier has to be 0.7 eV lower to count, and one with a carrier trapped elsewhere 0.5 eV. Charges that weren't tried can be lower, as the film itself can trap further carriers. A bond is any contact within 0.45 Å of the covalent radii's sum that no third atom bridges at over 80°. Formation energies have the Fermi level at the method's own valence edge, and exchange atoms with fcc Al and grey Sn. They leave out what the glass itself gained, where undoing the defect shows a gain. If the Al held all the change, its formal valence would be the charge plus 4. An atom's spin or share is that in its Voronoi cell.", "charges_tried": ["0", "−1"], "site": "5 of 6", "place_angstrom": [5.09, 8.84, -0.18], "bonds_of_the_Sn_that_was_there_in_r2scan": "O at 2.00, O at 2.00, O at 2.07, O at 2.10, O at 2.20, O at 2.46 Å", "the_host_cells_atoms_by_number_of_bonds_in_r2scan": {"O": {"2": 4, "3": 64, "4": 2}, "Sn": {"5": 5, "6": 27, "7": 3}}, "structure_before_relaxing_made_from_the_r2scan_host": {"lattice_angstrom": [[10.999, 0.039, -0.393], [0.041, 11.011, -0.173], [-0.396, -0.174, 11.246]], "positions_angstrom": {"O1": [5.16, 1.58, 5.37], "O2": [10.56, 9.31, 7.0], "O3": [10.29, 1.19, 9.83], "O4": [6.79, 6.01, 6.12], "O5": [5.64, 6.59, 3.9], "O6": [10.06, 11.08, 2.39], "O7": [3.19, 2.37, 7.11], "O8": [4.18, -0.29, 0.01], "O9": [5.4, 4.5, 10.66], "O10": [1.7, 9.64, 9.45], "O11": [12.05, 3.11, 1.48], "O12": [3.47, 4.23, 0.75], "O13": [0.71, -0.47, 5.61], "O14": [5.01, 7.01, 1.04], "O15": [10.18, 3.04, 3.73], "O16": [3.31, -0.36, 6.26], "O17": [2.47, 1.65, 10.65], "O18": [0.28, 3.88, 10.77], "O19": [10.92, 8.22, 2.92], "O20": [6.05, 0.03, 3.62], "O21": [4.63, 1.61, 9.23], "O22": [2.58, 7.55, 3.49], "O23": [3.5, 5.84, 5.89], "O24": [7.61, 5.75, 9.21], "O25": [5.0, 4.12, 6.96], "O26": [7.13, 2.93, 7.79], "O27": [7.72, 1.89, 2.9], "O28": [1.8, 4.01, 5.3], "O29": [8.83, 4.14, 5.63], "O30": [1.65, 6.18, 11.36], "O31": [4.66, 9.42, 1.79], "O32": [8.1, 6.83, 0.45], "O33": [9.49, 3.71, 8.27], "O34": [7.95, 8.96, 8.23], "O35": [3.22, 4.44, 9.3], "O36": [4.24, 3.69, 3.84], "O37": [2.08, 5.08, 2.97], "O38": [7.77, 4.01, 1.56], "O39": [9.13, 8.02, 5.48], "O40": [1.6, 7.79, 5.93], "O41": [6.19, 11.22, 7.11], "O42": [0.93, 4.31, 7.7], "O43": [1.56, 1.57, 4.4], "O44": [6.83, 9.16, 5.61], "O45": [9.15, 0.39, 7.73], "O46": [7.7, 10.98, 0.9], "O47": [7.83, 8.57, 2.98], "O48": [0.97, 6.83, 8.59], "O49": [8.4, 6.04, 3.49], "O50": [4.33, 9.01, 4.5], "O51": [-0.01, 5.86, 5.43], "O52": [10.19, 6.53, 10.22], "O53": [1.21, 0.37, 1.1], "O54": [1.89, 8.91, 0.87], "O55": [4.59, 9.71, 8.84], "O56": [9.59, 6.15, 7.47], "O57": [-0.06, 1.91, 6.45], "O58": [7.27, 0.79, 9.9], "O59": [8.19, 2.99, 10.65], "O60": [1.47, 0.69, 8.34], "O61": [5.68, 2.21, 1.03], "O62": [6.97, 8.93, -0.85], "O63": [1.99, 10.18, 3.09], "O64": [9.65, 8.79, 0.7], "O65": [3.67, 1.5, 2.64], "O66": [10.3, 5.55, 1.67], "O67": [3.43, 7.5, 10.03], "O68": [6.59, 3.73, 4.27], "O69": [8.82, 11.02, 4.71], "O70": [10.29, 9.07, 9.7], "Sn71": [8.4, 3.98, 3.48], "Sn72": [6.51, 10.19, 8.89], "Sn73": [2.29, 9.3, 4.84], "Sn74": [1.85, 6.11, 4.68], "Sn75": [5.34, 10.54, 5.31], "Sn76": [7.97, 4.87, 7.37], "Sn77": [0.31, 9.62, 1.94], "Sn78": [-0.17, 5.15, 9.22], "Sn79": [7.42, 7.38, 4.67], "Sn80": [8.59, 1.99, 8.88], "Sn81": [2.4, 3.07, 3.42], "Sn82": [10.82, 3.91, 5.6], "Sn83": [-0.12, -0.47, 9.06], "Sn84": [3.07, -0.22, 1.71], "Sn85": [10.83, 7.4, 6.47], "Sn86": [3.59, 5.68, 10.91], "Sn87": [5.25, 4.98, 5.13], "Sn88": [5.58, 2.09, 3.35], "Sn89": [7.99, 10.62, 2.82], "Sn90": [7.33, 4.84, 11.03], "Sn91": [1.1, 7.9, 10.33], "Sn92": [2.93, 4.38, 7.31], "Sn93": [3.11, 0.05, 9.41], "Sn94": [8.58, 7.84, 10.12], "Sn95": [8.66, 9.8, 6.38], "Sn96": [4.52, 3.03, -0.44], "Sn97": [9.34, 7.26, 2.1], "Sn98": [-0.47, 0.97, 4.65], "Sn99": [4.43, 7.76, 2.85], "Sn100": [1.85, 1.08, 6.4], "Sn101": [1.06, 2.13, 0.14], "Sn102": [5.31, 2.14, 7.32], "Sn103": [7.63, 1.91, 0.76], "Sn104": [12.01, 5.13, 0.87], "Al105": [5.09, 8.84, -0.18]}}, "gap_in_hse06_ev": 2.3, "gap_in_r2scan_ev": 1.23, "levels": [{"charges": "0/−1", "above_valence_edge_in_hse06_ev": 0.95, "below_conduction_edge_in_hse06_ev": 1.35, "above_valence_edge_in_r2scan_ev": 0.23, "notes_on_hse06": ["Here the spin changes on the atoms beside the Al, and hardly on the Al itself."]}], "vertical_levels": [{"from_charge": "0", "to_charge": "−1", "above_valence_edge_in_hse06_ev": 2.46, "below_conduction_edge_in_hse06_ev": -0.16, "notes_on_hse06": ["Here it lies within the conduction band."]}], "states_in_hse06": [{"charge": "0", "unpaired_electrons": 1, "carriers": "on or beside the defect", "lowest_of_the_charges_tried_at_fermi_levels": "below 0.95 eV", "formation_energy_in_r2scan_ev": -1.74, "bonds_of_the_added_Al": "O at 1.81, O at 1.83, O at 1.85, O at 1.90, O at 2.03 Å", "atoms_with_most_spin": [{"atom": "O67", "spin": 0.72, "from_the_added_atom_angstrom": 1.8, "bonds": "Al at 1.83, Sn at 2.05 Å"}, {"atom": "O14", "spin": 0.25, "from_the_added_atom_angstrom": 2.0, "bonds": "Al at 2.03, Sn at 2.06, Sn at 2.08 Å"}], "unpaired_electrons_tried_in_either_method": [1], "starts": {"HSE06": 3, "r²SCAN": 9}, "largest_force_ev_per_angstrom": 0.02, "relaxed_positions_of_atoms_that_moved_over_0.15_angstrom": {"O8": [4.24, -0.47, -0.02], "O30": [1.7, 6.24, 11.19], "O35": [3.3, 4.54, 9.2], "O52": [10.1, 6.66, 10.12], "O55": [4.48, 9.78, 8.53], "O62": [6.82, 9.03, -0.73], "O66": [10.52, 5.68, 1.57], "O67": [3.83, 7.67, 10.21], "O70": [10.13, 9.22, 9.74], "Sn72": [6.36, 10.19, 8.95], "Sn91": [0.79, 7.94, 10.37], "Sn94": [8.45, 8.01, 10.2], "Sn104": [12.23, 5.14, 0.82], "Al105": [5.21, 8.91, 0.09]}}, {"charge": "−1", "unpaired_electrons": 0, "lowest_of_the_charges_tried_at_fermi_levels": "above 0.95 eV", "formation_energy_in_r2scan_ev": -1.51, "correction_included_in_hse06_ev": 0.29, "bonds_of_the_added_Al": "O at 1.77, O at 1.85, O at 1.88, O at 1.92, O at 2.03 Å", "unpaired_electrons_tried_in_either_method": [0], "starts": {"HSE06": 1, "r²SCAN": 7}, "largest_force_ev_per_angstrom": 0.006, "relaxed_positions_of_atoms_that_moved_over_0.15_angstrom": {"O8": [4.16, -0.46, -0.06], "O34": [7.9, 8.96, 8.42], "O52": [10.06, 6.41, 10.19], "O55": [4.49, 9.95, 8.4], "O62": [6.57, 8.98, -0.75], "O67": [3.44, 7.66, 10.2], "Sn72": [6.34, 10.13, 9.03], "Sn91": [1.28, 7.96, 10.29], "Al105": [4.98, 8.82, 0.03]}}]}